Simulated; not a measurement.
{"formula": "LiInTe2", "space_group": "I-42d", "property": "Bader charges", "method": {"name": "r²SCAN+rVV10, with Bader's analysis of the density", "program": "our DFT code", "known_error": "In our tests on over 100 crystals, our DFT code's and VASP's mean charges of an element differed by 0.01 e in the median, and by about 0.3 e at most, in perchlorates, where our DFT code's match a calculation with all the electrons."}, "notes": ["A Bader charge is not an oxidation state: in a salt it's usually smaller, and in an alloy it also counts how the atoms share the space.", "Our own script averages the atoms' charges, and gives any maximum of the density on a bond between two like atoms of a non-metal or metalloid to those atoms.", "The values leave out spin–orbit coupling.", "The remaining notes are on the crystal's structure and ground state.", "The gap in r²SCAN+rVV10 is typically 20 to 30% too narrow, by our tests.", "With spin–orbit coupling a gap in r²SCAN+rVV10 is usually too narrow, so it needn't be nearer the real one than the gap without."], "values": {"mean_charges_e": {"Li": 0.87, "In": 0.86, "Te": -0.87}, "mean_basin_volumes_Å3": {"Li": 4.0, "In": 24.5, "Te": 51.1}}, "structure": {"cell": {"a": 6.441, "c": 12.598}, "sites": [["Li", "4a", 0, 0, 0], ["In", "4b", 0, 0, 0.5], ["Te", "8d", 0.2422, 0.25, 0.125]], "relaxed_in": "r²SCAN+rVV10", "starting_structure": "a calculated one from the Materials Project"}, "ground_state": {"method": "r²SCAN+rVV10", "program": "our DFT code", "energy_above_hull_meV_per_atom": 0, "magnetic_order": "none"}, "run_times": {"this_property": ["Our DFT code, r²SCAN+rVV10 single point with Bader charges (8 atoms, 147 k-points): 39 s on 4 vCPUs (AMD EPYC)."]}}